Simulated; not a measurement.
{"property": "capture of carriers at a defect's level", "host": "monoclinic ZrO₂", "formula": "ZrO2", "space_group": "P2_1/c", "defect": "an interstitial O", "symbol": "O_i", "level": "(0/-1)", "series": ["Capture at the levels of O_i in monoclinic ZrO₂", "Capture at the (0/-1) level of O_i in monoclinic ZrO₂, alone and with a neighbouring defect", "Capture at the (0/-1) level of interstitials in monoclinic ZrO₂", "Capture at the (0/-1) level of interstitial O, in several hosts"], "method": "Every value is calculated by DFT, and not measured, in our plane-wave PAW DFT code. Each is under its method's name: the screened hybrid HSE06; DD-r²SCAN, which is r²SCAN with a share of 1/ε∞ = 0.206 of unscreened exact exchange; the middle-range hybrid HISS; or plain r²SCAN, whose gap is too narrow. The cell has 144 sites, on r²SCAN's lattice, with one mean-value k-point and smooth cutoffs centred on 510 eV (HSE06 and HISS) and 540 eV (DD-r²SCAN and r²SCAN). Each charge's start came from a search of many sites, shapes and spins in r²SCAN and HSE06, on an earlier build. HSE06 relaxed those starts. To find two states that a downhill path joins, one charge's structure is then given the other charge and relaxed. Each method relaxed both states at those spins, and followed each along the line through the minima, with closed shells kept unpolarised. Lower electronic states were searched for at both minima's structures, and not at the other points. The points take a looser SCF tolerance than the default, which moved a test's energy by under 0.2 meV. Where the carrier leaves its orbital on the defect, the difference of the two curves is extended as a straight line. Levels have Kumagai and Oba's correction (Phys. Rev. B 89, 195205), and count from that method's own band edges. The ions beyond the cell are added, as a second vibration that a point charge displaces, to the relaxation energies, Huang–Rhys factors, light, barriers and cross-sections. Cross-sections follow Alkauskas, Yan and Van de Walle (Phys. Rev. B 90, 075202), on each method's anharmonic curves. All take HSE06's electron–phonon coupling with the bands within 26 meV of the edge, uncorrected for the cell's charge, and a point charge's Sommerfeld factor at HSE06's harmonic mean mass. That analysis is by our own code. There is no spin–orbit coupling, dispersion term, vibrational entropy or narrowing of the gap by vibrations.", "lab_check": {"result": "This kind missed most of the marks that were set before it was compared with measurements. Only its levels passed. The figures are HSE06's, mostly for Si, Ge and GaN, and no gate oxide or silicon nitride was checked.", "levels": "Passed in HSE06 and DD-r²SCAN, and missed in the other two. 55 of 57 were found, and missed by 0.13 eV on average (10% of the gap), and by up to 0.67. DD-r²SCAN's missed by 0.13, HISS's by 0.18 and r²SCAN's by 0.28. Differences within a host missed by 0.14 eV, which is 90% of their mean size, though those over 0.2 eV had the right sign in 93% of pairs. The only three in oxides (Ga₂O₃ and ZnO) were all about 0.4 eV too shallow (34 to 71% of their depth). HSE06's gaps of GaN and AlN are 8% too narrow, and the other hybrids' 5 to 16% too wide. Oxides' gaps may be further off.", "relaxation_energies": "Missed. 20 were too large by 0.17 eV on average (53% of the measured mean), as an offset and not a factor, and the other hybrids' were larger still. In GaN about 0.07 eV of that comes from how the measured ones are defined. Changes within a host were good to 28%, and those over 0.1 eV had the right sign in 96% of pairs. Ten phonon energies were 37% too low, largely as they leave out the ions beyond the cell.", "light": "Missed. All 16 energies were too low, by 0.45 eV on average (17%; DD-r²SCAN's missed by 12% and HISS's by 11%) and by up to 1.3 in ZnO, though changes over 0.2 eV within a host all had the right sign. Ten widths in GaN were within 11% on average, but their order was unreliable.", "cross_sections": "Missed badly. 30 of 44 got a value. The 16 that release under three times their relaxation energy were off by a median factor of 10, and by up to 10⁵. The other 14 were off by a median factor of about 6,000, and by up to 10¹⁰ or more, nearly all too low, as were all 7 at attractive centres.", "barriers": "Missed. The cross-sections' own had a value for only 11, which missed by 0.02 eV on average, or as much as their size. Of the 16 classical barriers on the curves, 8 were under 0.1 eV, and the rest were 0.12 to 2.3 eV. So a high barrier or a small cross-section here doesn't show that the real capture is slow."}, "known_error": "A random sample, of 69 levels of 25 defects, was repeated in HSE06 in a cell about twice as large, at one k-point. In gaps over 2 eV the levels moved by 0.3% of the gap on average, the relaxation energies by 1.5% of their mean and the barriers by 5% of theirs. In narrower gaps those were 1.3%, 7% and 27%, the last mostly in a few cases. Cross-sections typically moved under twofold, but at worst by over 10⁵ (in Ge). By the later, fuller set of those repeats, about one in nine distances between the minima, and one in seven Huang–Rhys factors, moved by 10% or more. Searching 26 crossings in all coordinates changed their barriers by about 20% of their mean, and lowered 5 by over 0.1 eV. In a small cell, VASP's HSE06 repeated 172 sums of the two relaxation energies to 0.3% of their mean in the wider gaps, and to 0.5% in the narrower. In one more it ended in another electronic state, and was 55% higher. A barrier that rests on an extended curve is rough. Searching 61 defects again, with three times the random moves, found a lower state at 7 of their 183 stable charges (4%).", "definitions": "Q is the mass-weighted distance along the straight line from the higher charge's minimum (x = 0) to the lower's (x = 1). A charge's relaxation energy is its energy at the other's structure above its own minimum. Its phonon energy is from the cell's curvature along Q about that minimum, and its Huang–Rhys factor counts the phonons in its relaxation. A barrier on the curves is the least classical energy at which the two states meet, with the carrier at its band's edge. Tunnelling or a crossing off the line can make a real activation energy far lower, and a repulsive centre's field adds to it. Marcus's is (released − λ)²/4λ, for the mean relaxation energy λ, where the two are within twofold. A capture is inverted if it releases more than the final charge's relaxation energy. Light's energies are vertical ones, between the level and that band's edge. They're given where they lie in the gap and both charges keep the carrier on the defect, and don't show that it glows. A width is at half height, for a Gaussian. It takes one vibration along the line for all those in the cell, and so is narrower than they would give wherever soft and stiff ones both take part. A cross-section is for direct capture by many phonons alone, into one final structure, and is the coefficient over √(3kT/m), with the density-of-states mass. It leaves out capture through excited or hydrogen-like states, other vibrations, Auger capture and light, so a real one can be far larger. The carrier is taken to be in its band, though many oxides trap holes by themselves. A host's atom between the sites, with an empty site beside it, has sometimes just swung aside by about 1 Å, with its bonds whole. A small v is a vacancy.", "notes_with_values_in_HSE06_unless_they_name_another_method": ["In this host HSE06 traps a hole with no defect, about 0.18 eV from its band's edge. So a defect binds one only by as much as its level is deeper than that.", "Some of these results are doubtful; see the notes after them."], "band_gap_eV": {"HSE06": 5.29, "DD-r²SCAN": 6.01, "HISS": 6.14, "r²SCAN": 4.15}, "level_above_valence_band_eV": {"HSE06": 2.95, "DD-r²SCAN": 3.19, "HISS": 3.57, "r²SCAN": 1.99}, "distance_between_the_minima_u½Å": {"HSE06": 5.66, "DD-r²SCAN": 5.75, "HISS": 5.76, "r²SCAN": 5.85}, "longest_move_of_an_atom_Å": {"HSE06": 0.98, "DD-r²SCAN": 1.01, "HISS": 1.03, "r²SCAN": 0.99}, "part_of_each_relaxation_energy_from_ions_beyond_the_cell_eV": 0.27, "states": [{"charge": 0, "net_spin_μB": 0, "structure_in_HSE06": "One O lies 0.74 Å from a 3-fold site of O, with 1 O at 1.44 Å and 3 Zr at 2.19 to 2.37 Å.", "relaxation_energy_eV": {"HSE06": 2.93, "DD-r²SCAN": 3.02, "HISS": 3.47, "r²SCAN": 2.26}, "phonon_energy_meV": {"HSE06": 40, "DD-r²SCAN": 40, "HISS": 42, "r²SCAN": 38}, "Huang_Rhys_factor": {"HSE06": 70.0, "DD-r²SCAN": 72.0, "HISS": 80.0, "r²SCAN": 55.0}}, {"charge": -1, "net_spin_μB": 1, "structure_in_HSE06": "One O lies between the sites, with 4 O at 2.04 to 2.59 Å and 3 Zr at 2.11 to 2.36 Å.", "relaxation_is_a_rough_one_from_an_extended_curve_in": "HSE06, DD-r²SCAN, HISS and r²SCAN", "relaxation_energy_eV": {"HSE06": 3.71, "DD-r²SCAN": 3.91, "HISS": 4.28, "r²SCAN": 3.25}, "phonon_energy_meV": {"HSE06": 30, "DD-r²SCAN": 30, "HISS": 30, "r²SCAN": 28}, "Huang_Rhys_factor": {"HSE06": 120.0, "DD-r²SCAN": 130.0, "HISS": 140.0, "r²SCAN": 110.0}}], "electron_capture": {"reaction": "O_i(0) + e⁻ → O_i(-1)", "centre": "neutral", "energy_released_eV": {"HSE06": 2.34, "DD-r²SCAN": 2.82, "HISS": 2.57, "r²SCAN": 2.16}, "barrier_rests_on_an_extended_curve_in": "HSE06, DD-r²SCAN, HISS and r²SCAN", "Marcus's_barrier_eV": {"HSE06": 0.07, "DD-r²SCAN": 0.03, "HISS": 0.11, "r²SCAN": 0.03}, "absorbed_light_that_frees_the_carrier_eV": {"HSE06": 5.27, "DD-r²SCAN": 5.84, "HISS": 6.04}, "direct_multiphonon_cross_section_at_300_K_cm²": {"HSE06": 5.1e-17, "DD-r²SCAN": 9.5e-16, "HISS": 1.1e-17, "r²SCAN": 2.8e-16}, "its_range_among_the_hybrids_in_decades": 1.9, "in_HSE06": {"coupling_eV_per_u½Å": 0.022, "coupling_taken_at": "O_i(-1)", "Sommerfeld_factor_at_300_K": 1.0, "coefficient_at_300_K_cm³_per_s": 3.4e-10, "cross_section_cm²": {"150 K": 3.2e-18, "450 K": 2.2e-16}, "its_activation_energy_near_300_K_eV": 0.1}}, "hole_capture": {"reaction": "O_i(-1) + h⁺ → O_i(0)", "centre": "attractive", "energy_released_eV": {"HSE06": 2.95, "DD-r²SCAN": 3.19, "HISS": 3.57, "r²SCAN": 1.99}, "barrier_on_the_curves_eV": {"HSE06": 0.0, "DD-r²SCAN": 0.01, "HISS": 0.0, "r²SCAN": 0.03}, "Marcus's_barrier_eV": {"HSE06": 0.01, "DD-r²SCAN": 0.01, "HISS": 0.01, "r²SCAN": 0.05}, "emitted_light_eV": {"DD-r²SCAN": 0.17, "HISS": 0.1}, "no_cross_section": "No usable electron–phonon coupling was obtained."}, "agreement_between_methods": {"the_level_lies": {"in the gap's upper half": "HSE06, DD-r²SCAN and HISS", "in the gap's lower half": "r²SCAN"}, "the_lower_barrier_on_the_curves_is": {"the hole's": "HSE06, DD-r²SCAN, HISS and r²SCAN"}, "the_electron's_capture_is": {"not inverted": "HSE06, DD-r²SCAN, HISS and r²SCAN"}, "the_hole's_capture_is": {"inverted": "HSE06, DD-r²SCAN and HISS", "not inverted": "r²SCAN"}, "range_of_λ_among_the_hybrids_as_percent_of_its_mean": 16}, "atoms_in_HSE06": {"orbital_that_takes_the_carrier": "By Löwdin's projections at x = 0.44 and one k-point, which can make like atoms differ, it has 44% on O2 (mostly p) and 43% on O1 (mostly p), and 1% on the half of the atoms that is furthest from the defect.", "bonds_and_near_distances_that_change_most_Å_from_0_to_-1": ["Zr1–O2 2.296 → 3.194", "Zr4–O2 3.089 → 2.363", "O1–O2 1.443 → 2.035", "O1–Zr3 2.370 → 2.211", "Zr2–O1 2.298 → 2.144", "Zr2–O9 2.176 → 2.308"], "columns": "atom | place at x = 0, in Å from the defect's middle | move to x = 1, in Å | moments at x = 0 and 1, in μB | Bader charges likewise", "nearest_atoms": ["O1 | 0.00 0.00 0.00 | -0.20 0.19 0.14 | 0.00 0.37 | -0.71 -1.12", "O2 | -0.66 1.06 0.73 | 0.17 0.72 0.64 | 0.00 0.56 | -0.73 -0.96", "Zr1 | -2.10 -0.62 0.10 | -0.02 -0.03 -0.03 | 0.00 0.00 | 2.72 2.72", "Zr2 | 0.88 2.09 -0.38 | -0.11 -0.03 0.09 | 0.00 -0.01 | 2.73 2.73", "Zr3 | 0.41 -0.14 2.33 | -0.08 0.08 -0.06 | 0.00 0.00 | 2.73 2.72", "O3 | -0.98 -2.23 -0.57 | 0.03 0.04 -0.03 | 0.00 0.02 | -1.33 -1.33", "O4 | 1.94 0.98 1.34 | 0.09 -0.03 0.01 | 0.00 0.00 | -1.39 -1.39", "O5 | 1.55 -1.77 1.13 | -0.03 0.04 -0.02 | 0.00 0.00 | -1.38 -1.38", "O6 | 0.09 1.42 -2.25 | -0.03 -0.01 0.01 | 0.00 0.00 | -1.33 -1.34", "O7 | -1.30 -1.24 1.98 | -0.03 -0.04 -0.03 | 0.00 0.00 | -1.34 -1.33", "O8 | -0.84 1.28 3.19 | -0.17 -0.32 0.30 | 0.00 0.01 | -1.33 -1.31", "O9 | 1.95 3.58 -1.54 | 0.00 0.01 0.00 | 0.00 0.00 | -1.39 -1.39", "Zr4 | -2.50 2.45 2.78 | 0.16 -0.09 -0.05 | 0.00 0.01 | 2.73 2.74", "O10 | -1.29 3.90 1.99 | -0.06 0.14 0.07 | 0.00 0.03 | -1.34 -1.32"]}, "curves_in_HSE06": {"columns": "x | Q in u½Å | the cell's energy in eV above its own minimum, of O_i(0) | of O_i(-1). Brackets mark a point that the curve leaves out, as one charge's electrons are changing their state there or before it, and a dash one that wasn't obtained.", "points": ["-0.56 | -3.19 | 2.608 | (4.982)", "-0.43 | -2.42 | 1.420 | (3.801)", "-0.29 | -1.67 | 0.628 | (3.017)", "-0.16 | -0.92 | 0.176 | (2.571)", "0.00 | 0.00 | 0.000 | (2.402)", "0.11 | 0.63 | 0.068 | (2.472)", "0.22 | 1.26 | 0.250 | 2.160", "0.33 | 1.89 | 0.519 | 1.608", "0.44 | 2.52 | 0.847 | 1.109", "0.56 | 3.15 | 1.211 | 0.701", "0.67 | 3.77 | 1.588 | 0.389", "0.78 | 4.40 | 1.960 | 0.171", "0.89 | 5.03 | 2.319 | 0.042", "1.00 | 5.66 | 2.662 | 0.000", "1.20 | 6.80 | 3.273 | 0.138", "1.42 | 8.04 | (3.836) | 0.573", "1.68 | 9.53 | – | 1.334", "1.99 | 11.26 | – | 2.784"]}, "host_crystal": {"primitive_cell_Å": ["5.1534 0.0000 -0.0098", "0.0000 5.2249 0.0000", "-0.8617 0.0000 5.2606"], "supercell_matrix": [[-1, -2, -1], [1, -2, 1], [-2, 1, 1]], "nearest_image_Å": 12.5, "means_over_directions_in_r²SCAN": {"optical_permittivity": 4.86, "static_permittivity": 20.1, "mean_longitudinal_optical_phonon_meV": 87}, "masses_of_one_band_and_valley_in_HSE06": {"electron": {"density_of_states": 3.1, "harmonic_mean": 1.4}, "hole": {"density_of_states": 3.3, "harmonic_mean": 2.6}}}, "notes_on_the_results": {"notes_with_values_in_HSE06_unless_they_name_another_method": ["At the other charge's structure O_i(0) has a lower electronic state than the one whose values are given: by 0.17 eV in HSE06 (net spin 2 μB), 0.35 eV in DD-r²SCAN (net spin 2 μB), 0.35 eV in HISS (net spin 2 μB) and 0.18 eV in r²SCAN (net spin 2 μB).", "O_i(-1) is never the lowest charge (a negative U), by at least 0.44 eV: 0 and -2 are equal at 2.51 eV from the valence band's edge.", "In HSE06, DD-r²SCAN, HISS and r²SCAN an atom moves by over 0.6 Å, so one straight vibration describes the change only roughly."]}, "run_times": ["HSE06 relaxation and search for lower electronic states in our DFT code, 3 runs (145 atoms): 23 to 28 s each on one H100.", "HSE06 in our DFT code: both charges' relaxations, the points of both curves, and the searches for lower electronic states (145 atoms): 264 s on one H100.", "HSE06 relaxation of the perfect supercell, and band edges in the primitive cell, in our DFT code (144 atoms): 16 s on one H200.", "HSE06 electron–phonon couplings with the band edges in our DFT code (145 atoms): 89 s on one H100.", "DD-r²SCAN in our DFT code: both charges' relaxations, the points of both curves, and the searches for lower electronic states (145 atoms): 334 s on one H100.", "DD-r²SCAN relaxation of the perfect supercell, and band edges in the primitive cell, in our DFT code (144 atoms): 24 s on one H200.", "HISS in our DFT code: both charges' relaxations, the points of both curves, and the searches for lower electronic states (145 atoms): 320 s on one H100.", "HISS relaxation of the perfect supercell, and band edges in the primitive cell, in our DFT code (144 atoms): 33 s on one H200.", "r²SCAN in our DFT code: both charges' relaxations, the points of both curves, and the searches for lower electronic states (145 atoms): 1,235 s on 32 vCPUs (AMD EPYC 9755).", "r²SCAN relaxation of the perfect supercell, and band edges in the primitive cell, in our DFT code (144 atoms): 12 s on 32 vCPUs (AMD EPYC)."]}